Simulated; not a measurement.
{"formula": "CaGe5Br12", "space_group": "C2/m", "property": "orbital make-up of the electronic states", "method": {"name": "r²SCAN+rVV10, with Löwdin's projections of the states", "program": "our DFT code", "known_error": "In our tests on 61 crystals, our DFT code and VASP agreed within 0.05 eV on a centre and 1 point on a share nine times in ten, but another choice of orbitals often changes a share by 10 to 60% of itself, and typically moves a centre by 0.1 eV, or by 0.3 for an early metal's d and 0.7 for a metal's p."}, "notes": ["Our DFT code projects the states on free atoms' orbitals, made orthogonal by Löwdin's method, and our own script averages over energy, so counts and shares are approximate.", "A shell's centre is the mean energy of the middle 80% of its filled states, over all its element's atoms, and its marks are the means around their 10% and 90% points. Its count includes its share of the bonds, so a formally empty shell has one too.", "Energies are from the valence-band top, and states are counted down to −17 eV. A shell may have gaps between its marks, so its centre is a mean and needn't be a level. Weight in a distant band can pull a mark far out, and the centre too.", "The shares of the highest filled and the lowest empty state are means over any states that are degenerate with them. Those within 0.3 eV can differ, since a flatter band nearby can outweigh that state.", "The rest of the states lies in shells that aren't named, such as most elements' outer s, or in no orbital, as between the atoms. Most metals' empty p shells aren't projected on, so their neighbours' counts and shares take in part of that weight.", "The empty d shell of Ca is projected on for the shares, and not for the counts.", "The d shell of Ca is wide enough to take in part of the neighbours' states, so its weight in the filled states can be too high.", "These states are calculated without spin–orbit coupling, which would split Br 4p.", "The remaining notes are on the crystal's structure and ground state.", "The gap of a halide in r²SCAN+rVV10 is typically 25 to 35% too narrow, by our tests."], "values": {"filled_shells": {"Ge 4s": {"electrons_per_atom": 2.0, "centre_eV": -6.02, "lower_mark_eV": -8.5, "upper_mark_eV": -0.2}, "Ge 4p": {"electrons_per_atom": 1.6, "centre_eV": null, "lower_mark_eV": null, "upper_mark_eV": -2.3}, "Br 4p": {"electrons_per_atom": 5.3, "centre_eV": -2.25, "lower_mark_eV": -4.2, "upper_mark_eV": -0.8}}, "shares_within_0.3_eV_of_the_valence_band_top_percent": {"Br 4p": 74, "Ge 4s": 24, "Ca 3d": 1, "Ge 4p": 1, "the rest": 1}, "shares_within_0.3_eV_of_the_conduction_band_bottom_percent": {"Ge 4p": 79, "Br 4p": 7, "the rest": 13}, "shares_of_the_highest_filled_state_percent": {"Br 4p": 75, "Ge 4s": 24, "the rest": 1}, "shares_of_the_lowest_empty_state_percent": {"Ge 4p": 81, "Br 4p": 4, "the rest": 15}}, "structure": {"cell": {"a": 6.983, "b": 12.095, "c": 12.841, "beta": 100.44}, "sites": [["Ca", "2a", 0, 0, 0], ["Ge", "2d", 0, 0.5, 0.5], ["Ge", "4g", 0, 0.3333, 0], ["Ge", "4h", 0, 0.1669, 0.5], ["Br", "4i", 0.1248, 0, 0.3734], ["Br", "4i", 0.2982, 0, 0.8725], ["Br", "8j", 0.1246, 0.3332, 0.3742], ["Br", "8j", 0.2128, 0.1704, 0.1274]], "relaxed_in": "r²SCAN+rVV10", "starting_structure": "a calculated one from the Alexandria database"}, "ground_state": {"method": "r²SCAN+rVV10", "program": "our DFT code", "energy_above_hull_meV_per_atom": 14, "magnetic_order": "none"}, "notes_on_the_results": {"notes": ["Part of Ge 4p lies far down, among the s bands, which pull its lower mark down to −13.7 eV, and can pull its centre too, which comes out at −4.21 eV, so neither is given as a value."]}, "run_times": {"this_property": ["Our DFT code, r²SCAN+rVV10 single point with density of states, 2 runs (18 atoms, 75 k-points, 500-point k-mesh for the density of states): 72 to 77 s each on 16 vCPUs (Intel Xeon).", "Of these, the runs added for the analysis of the shells (methods run: r²SCAN+rVV10) used 19 vCPU-minutes.", "Of these, the runs added for the analysis of the band edges (methods run: r²SCAN+rVV10) used 21 vCPU-minutes.", "A calculation may also rest on runs that weren't added for it."]}}